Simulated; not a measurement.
{"title": "Later ligand exchange, on hydroxylated monoclinic ZrO₂(-111), with 4.5 bridging OH per nm²: first Hf(NEtMe)₄ binds at O–H and loses NEtMe as HNEtMe; and in this step the grafted group loses NEtMe as HNEtMe to another O–H", "sort": "later ligand exchange", "process": "Steps of this sort occur in a precursor's half-cycle of atomic layer deposition. These molecules and this surface are one of many combinations that were calculated for comparison, and need not be a working process.", "equation": "O–H* + O–Hf(NEtMe)₃* → (O)₂Hf(NEtMe)₂* + HNEtMe", "notation": "A star marks what is bound to the surface. The atoms before a grafted atom count the surface's hydrogens that its ligands have taken, and it may be bonded to more. NEtMe is ethylmethylamido.", "surface": "hydroxylated monoclinic ZrO₂(-111), with 4.5 bridging OH per nm², carrying the product of O–H* + Hf(NEtMe)₄ → O–Hf(NEtMe)₃* + HNEtMe. Its Hf atom is bonded to two O of the face's own", "molecules": ["Hf(NEtMe)₄, tetrakis(ethylmethylamido)hafnium (TEMAH)", "HNEtMe, ethylmethylamine"], "series": [{"series": "on several surfaces: first Hf(NEtMe)₄ binds at X–H and loses NEtMe as HNEtMe; and in this step the grafted group loses NEtMe as HNEtMe to another X–H", "what_changes": "the surface", "here": "hydroxylated monoclinic ZrO₂(-111), with 4.5 bridging OH per nm²"}, {"series": "on hydroxylated monoclinic ZrO₂(-111), with 4.5 bridging OH per nm²: first M(NEtMe)₄ binds at O–H and loses NEtMe as HNEtMe; and in this step the grafted group loses NEtMe as HNEtMe to another O–H", "what_changes": "the central atom M", "here": "Hf"}, {"series": "on hydroxylated monoclinic ZrO₂(-111), with 4.5 bridging OH per nm²: first HfL₄ binds at O–H and loses L as HL; and in this step the grafted group loses L as HL to another O–H", "what_changes": "the ligand L", "here": "NEtMe"}, {"series": "on hydroxylated monoclinic ZrO₂(-111), with 4.5 bridging OH per nm²: Hf(NEtMe)₄ loses one NEtMe after another, the first as it arrives from the gas", "what_changes": "the number of ligands already lost", "here": 1}], "method": {"slab": "The slab was cut from the bulk crystal, with 3 trilayers, of which the lowest is held. Water was split on it, at places that were sought with the learned potential PET-MAD and ranked in r²SCAN+rVV10. Its back has the same ending, which is held too. The cell has r²SCAN+rVV10's own lattice constants. Every OH bridges two Zr, whereas half of those on the like face of HfO₂ are terminal, so the two differ in their sites as well as their cation. For this record DFT relaxed all but the 45 held atoms of the slab's 162 (HfZr₃₆C₉H₃₅N₃O₇₈), in a periodic cell of 11.97 by 12.18 Å at 114° (1.33 nm²) that is 27.5 Å high.", "dft": "Plane-wave PAW DFT in our DFT code, with a cutoff of 540 eV (around which the plane waves fade out), the Γ point alone, Gaussian smearing of 0.01 eV and a dipole correction. Each gas is one molecule in a box, at the same cutoff. Structures were converged on r²SCAN+rVV10's own forces, to 0.03 eV/Å unless a doubt says otherwise, by our optimiser, in which a learned potential only chooses the next point. Each energy is then a single point with a search for lower electronic states, magnetic ones included. The values in HSE06-D3(BJ), rev-vdW-DF2, RPBE and ωB97M-V are such single points on r²SCAN+rVV10's structures, and not those methods' own minima or saddles. RPBE has no dispersion term, so can put a state that dispersion binds, as it does a large adsorbed molecule, far too high.", "search": "Paths were searched with the potential PET-MAD (PET-MAD-S 1.6, learned from r²SCAN without spin), with D3(BJ) added. From 24 choices of reacting atoms it relaxed 219 poses with the bonds half made, tried to climb from 32 of them to saddles, and drove the bonds from 20 other starts, and found 41 paths, repeats included. The choices were of these sorts: at an OH bonded to two Zr, with that group's own hydrogen; at an O atom bonded to three Zr, with the proton of a neighbour, an OH bonded to two Zr; with the proton of an OH bonded to two Zr, the Hf keeping the bonds that it has. A second learned potential made 192 further searches for saddles. The path that is given began as the second potential's proposal. 10 of the lowest paths were then tried in DFT. The record gives one that runs downhill from the gas if there is one, and otherwise the lowest, preferring those without side reactions. Each saddle has a negative curvature in DFT, and was followed down on both sides. A lower path, or another reaction altogether, may exist. For the product, DFT also began from a like step's form, with this step's elements put in and relaxed on a learned potential.", "zero_point_terms": "They are harmonic, from the vibrations of 17 atoms at and around the reacting bonds, with all the others held. Each is for r²SCAN+rVV10's own states, and needn't suit a method whose value is between others. None is given for a value whose free molecule isn't wholly among those atoms.", "warnings": "The optimiser's points go through the program's interface for dynamics, which can warn of a trajectory's energy whenever the search jumps to an unrelated structure. A real change of electronic state at a given structure shows against its single point, and is then listed as a doubt."}, "known_errors": ["This sort of step missed our check against measurements. Against 4 measured apparent activation energies, of silanes with silica's OH and of water with Al–CH₃, with zero-point terms added, r²SCAN+rVV10 was off by 0.27 eV on average (31% of their mean size), and too low in 2. On the same structures the error was 0.26 eV (30%) in HSE06-D3(BJ), 0.28 eV (33%) in rev-vdW-DF2, 0.48 eV (56%) in RPBE. Of 5 differences over 0.3 eV between those cases, r²SCAN+rVV10 had the right sign in 3, and was off by 0.45 eV (55%) on average. One reference was measured in supercritical CO₂, and one is our slope through two measured rates. No barrier of a metal precursor, or on a nitride, was checked. As a rough test of energies, one molecule's ligand exchanges in r²SCAN+rVV10 released this share of a whole cycle's measured heat, which includes the film's condensation: 72% for Al₂O₃.", "In 97 random steps of this kind, searched with one potential, a second search with twice the tries found a path more than 0.1 eV lower, or one with no barrier, in 16, where barriers averaged 0.9 eV. Three slower ones hadn't ended, and neither search can find a mechanism that wasn't among its routes.", "On our structures, mostly of non-metals, VASP's single points repeated 133 of r²SCAN+rVV10's barriers to 0.008 eV on average (1% of their mean size), and 159 reaction energies to 0.012 eV (1%). A finer k-mesh moved such values by under 0.01 eV on average (under 1%), and by 0.17 eV at most.", "Energies are electronic ones, extrapolated to no smearing, with no zero-point, thermal or entropy terms and no spin–orbit coupling. They hold for this slab and coverage, and the slab's size wasn't varied for this case."], "doubts": ["Some of these results are doubtful; see the notes after them."], "reacting_bonds": {"site_and_mechanism": "with the proton of an OH bonded to two Zr, the Hf keeping the bonds that it has", "bonds_to_form": ["H123–N129"], "bonds_to_break": ["O117–H123"], "bonds_free_to_break_or_stay": ["Zr103–N129", "Hf126–N129"]}, "outcome": "One saddle was found on the path. The path's largest rise is from the surface before the step to the products apart.", "values": [{"quantity": "barrier", "definition": "The energy of the saddle less that of the surface before the step.", "eV": {"r²SCAN+rVV10": 1.15, "HSE06-D3(BJ)": 1.22, "rev-vdW-DF2": 1.03, "RPBE": 0.69, "ωB97M-V": 1.35}, "agreement": "The slab's 4 methods with dispersion span 0.32 eV, or 28% of r²SCAN+rVV10's value.", "zero_point_term_to_add_eV": {"r²SCAN+rVV10": -0.14}}, {"quantity": "reverse barrier", "definition": "The energy of the saddle less that of the path's end.", "eV": {"r²SCAN+rVV10": 0.28, "HSE06-D3(BJ)": 0.28, "rev-vdW-DF2": 0.32, "RPBE": 0.48, "ωB97M-V": 0.34}, "agreement": "The slab's 4 methods with dispersion span 0.06 eV, or 21% of r²SCAN+rVV10's value.", "zero_point_term_to_add_eV": {"r²SCAN+rVV10": -0.18}}, {"quantity": "largest rise, with further reactions", "definition": "Each method's own largest rise from one state to a later one, between the reactants and the products, among the states that it calculated. In r²SCAN+rVV10 it's from the surface before the step to the products apart. It isn't that of the equation as written, since other bonds have changed too (in the surface after the step, Zr100–N153 parted).", "eV": {"r²SCAN+rVV10": 1.48, "HSE06-D3(BJ)": 1.49, "rev-vdW-DF2": 1.21, "RPBE": 0.69, "ωB97M-V": 1.68}, "agreement": "The slab's 4 methods with dispersion span 0.47 eV, or 32% of r²SCAN+rVV10's value."}, {"quantity": "reaction energy, with further reactions", "definition": "The energy of the products apart less that of the surface before the step. It's negative where the step releases energy. The surface after was relaxed from this path's end, and may not be in its lowest form. It isn't that of the equation as written, since other bonds have changed too (in the surface after the step, Zr100–N153 parted).", "eV": {"r²SCAN+rVV10": 1.48, "HSE06-D3(BJ)": 1.49, "rev-vdW-DF2": 1.21, "RPBE": -0.12, "ωB97M-V": 1.68}, "agreement": "The slab's 4 methods with dispersion agree on the sign, and span 0.47 eV, or 32% of r²SCAN+rVV10's value. RPBE, without dispersion, has the opposite sign to r²SCAN+rVV10."}, {"quantity": "reaction energy to the lowest product found", "definition": "The same equation's energy, to the lowest product found, which DFT relaxed from a form that this or a like step had reached. This case's series take this value. In it O94 is bonded to Zr91, Zr100 and Zr98; Zr100 is bonded to O119, O113, O94, O79, O107, O109 and O89; O117 is bonded to Zr91, Hf126 and Zr103; Hf126 is bonded to O119, N141, O117, O118 and N129.", "eV": {"r²SCAN+rVV10": 0.69, "HSE06-D3(BJ)": 0.76, "rev-vdW-DF2": 0.44, "RPBE": -1.18, "ωB97M-V": 0.78}, "agreement": "The slab's 4 methods with dispersion agree on the sign, and span 0.34 eV, or 49% of r²SCAN+rVV10's value. RPBE, without dispersion, has the opposite sign to r²SCAN+rVV10."}, {"quantity": "reaction energy before anything leaves", "definition": "The energy of the path's end less that of the surface before the step.", "eV": {"r²SCAN+rVV10": 0.87, "HSE06-D3(BJ)": 0.94, "rev-vdW-DF2": 0.71, "RPBE": 0.21, "ωB97M-V": 1.0}, "agreement": "The slab's 4 methods with dispersion agree on the sign, and span 0.29 eV, or 33% of r²SCAN+rVV10's value. RPBE, without dispersion, has the same sign as r²SCAN+rVV10.", "zero_point_term_to_add_eV": {"r²SCAN+rVV10": 0.04}}, {"quantity": "desorption energy of what leaves, with further reactions", "definition": "The energy of the products apart less that of the path's end. It includes the surface's relaxation afterwards, and no barrier to it was searched for. It isn't that of the equation as written, since other bonds have changed too (in the surface after the step, Zr100–N153 parted).", "eV": {"r²SCAN+rVV10": 0.61, "HSE06-D3(BJ)": 0.55, "rev-vdW-DF2": 0.5, "RPBE": -0.34, "ωB97M-V": 0.67}, "agreement": "The slab's 4 methods with dispersion agree on the sign, and span 0.17 eV, or 28% of r²SCAN+rVV10's value. RPBE, without dispersion, has the opposite sign to r²SCAN+rVV10."}], "rate_constants": {"about": "log₁₀ of rates in s⁻¹ over one saddle at one site, by harmonic transition-state theory. Each takes its method's energies, and r²SCAN+rVV10's quantum vibrations of the atoms that the zero-point terms cover, with those under 50 cm⁻¹ raised to that. The spread is that of the methods with dispersion. It isn't the whole error, since tunnelling, other paths, anharmonic motion and the other atoms' entropy are left out. None is given where a barrier is too low for the theory, or from a molecule that the method binds by under 3kT. They haven't been checked against measurements, and aren't rates of growth or etching.", "tables": [{"of": "From the surface before the step over the saddle. The products lie above this saddle, so the whole step can be far slower.", "rates": [{"celsius": 100, "log10_per_second": {"r²SCAN+rVV10": -0.6, "HSE06-D3(BJ)": -1.6, "rev-vdW-DF2": 1.0, "RPBE": 5.5, "ωB97M-V": -3.3}, "spread_in_decades": 4.3}, {"celsius": 200, "log10_per_second": {"r²SCAN+rVV10": 2.3, "HSE06-D3(BJ)": 1.5, "rev-vdW-DF2": 3.6, "RPBE": 7.2, "ωB97M-V": 0.2}, "spread_in_decades": 3.4}, {"celsius": 300, "log10_per_second": {"r²SCAN+rVV10": 4.2, "HSE06-D3(BJ)": 3.6, "rev-vdW-DF2": 5.3, "RPBE": 8.2, "ωB97M-V": 2.5}, "spread_in_decades": 2.8}, {"celsius": 400, "log10_per_second": {"r²SCAN+rVV10": 5.6, "HSE06-D3(BJ)": 5.0, "rev-vdW-DF2": 6.5, "RPBE": 9.0, "ωB97M-V": 4.1}, "spread_in_decades": 2.4}]}, {"of": "Backwards from the path's end over the saddle. The molecule can desorb instead, so this doesn't rank gases by how readily they react.", "rates": [{"celsius": 100, "log10_per_second": {"r²SCAN+rVV10": 11.2, "HSE06-D3(BJ)": 11.1, "rev-vdW-DF2": 10.6, "RPBE": null, "ωB97M-V": 10.4}, "spread_in_decades": 0.8}, {"celsius": 200, "log10_per_second": {"r²SCAN+rVV10": 11.5, "HSE06-D3(BJ)": 11.5, "rev-vdW-DF2": 11.1, "RPBE": null, "ωB97M-V": 10.9}, "spread_in_decades": 0.6}, {"celsius": 300, "log10_per_second": {"r²SCAN+rVV10": 11.8, "HSE06-D3(BJ)": 11.8, "rev-vdW-DF2": 11.4, "RPBE": null, "ωB97M-V": 11.3}, "spread_in_decades": 0.5}, {"celsius": 400, "log10_per_second": {"r²SCAN+rVV10": 12.0, "HSE06-D3(BJ)": 12.0, "rev-vdW-DF2": 11.7, "RPBE": null, "ωB97M-V": 11.5}, "spread_in_decades": 0.5}]}]}, "states": {"about": "All of these are r²SCAN+rVV10's, unless a key names another method. An atom's number is its place in the cell, and a bonded neighbour is any atom within about 1.3 times the sum of the covalent radii, which at a saddle can be a mere contact. Energies count from the surface before the step, with any arriving gas far away. An imaginary wavenumber is from DFT's curvature along a direction that the optimiser's model gave, so its size is a lower limit. A slab's gap and edges are those of the whole thin slab at its k-points, surface states and underside included, so they aren't the material's own. Where a molecule has no bound empty level, its LUMO is a state of its box. The dipole is the whole cell's, and is positive where its positive end is on top.", "in_order": [{"state": "the surface before the step", "is": "a minimum", "energy_eV": 0.0, "lengths_Å": {"H123–N129": 3.09, "O117–H123": 0.96, "Zr103–N129": 2.45, "Hf126–N129": 2.2}, "bonded_neighbours_Å": {"Zr103": "O82 2.09, O111 2.12, O114 2.15, O86 2.21, O107 2.22, O117 2.23, N129 2.45", "O117": "H123 0.96, Zr91 2.17, Zr103 2.23", "H123": "O117 0.96", "Hf126": "O119 1.90, O107 2.19, N141 2.07, N153 2.16, N129 2.20", "N129": "C128 1.48, C130 1.48, Hf126 2.20, Zr103 2.45"}, "bader_charges_e": {"Zr103": 2.67, "O117": -1.27, "H123": 0.57, "Hf126": 2.5, "N129": -1.26}, "gap_eV": {"r²SCAN+rVV10": 2.99, "HSE06-D3(BJ)": 3.98}, "band_edges_from_the_vacuum_eV": {"r²SCAN+rVV10": {"highest_filled": -4.85, "lowest_empty": -1.86}, "HSE06-D3(BJ)": {"highest_filled": -5.45, "lowest_empty": -1.47}}, "dipole_e_Å": 0.19}, {"state": "the path's start", "is": "a minimum", "energy_eV": -0.01, "lengths_Å": {"H123–N129": 3.1, "O117–H123": 0.96, "Zr103–N129": 2.44, "Hf126–N129": 2.2}}, {"state": "the saddle", "is": "a saddle", "energy_eV": 1.15, "lengths_Å": {"H123–N129": 1.37, "O117–H123": 1.16, "Zr103–N129": 3.31, "Hf126–N129": 2.21}, "angles_deg": {"O117–H123–N129": 169, "Zr103–N129–H123": 45, "Hf126–N129–H123": 102}, "imaginary_wavenumber_per_cm": 732, "bonded_neighbours_Å": {"Zr103": "O82 1.95, O111 2.10, O117 2.13, O86 2.18, O107 2.21, O114 2.22", "O117": "H123 1.16, Zr91 2.08, Zr103 2.13", "H123": "O117 1.16", "Hf126": "O119 1.95, O107 2.20, N141 2.06, N153 2.11, N129 2.21", "N129": "C130 1.47, C128 1.47, Hf126 2.21"}, "bader_charges_e": {"Zr103": 2.65, "O117": -1.3, "H123": 0.56, "Hf126": 2.51, "N129": -1.24}, "gap_eV": {"r²SCAN+rVV10": 3.08, "HSE06-D3(BJ)": 4.04}, "dipole_e_Å": 0.27}, {"state": "the path's end", "is": "a minimum", "energy_eV": 0.87, "lengths_Å": {"H123–N129": 1.04, "O117–H123": 1.85, "Zr103–N129": 3.31, "Hf126–N129": 2.34}, "bonded_neighbours_Å": {"Zr103": "O82 1.95, O117 2.05, O111 2.11, O107 2.21, O86 2.23, O114 2.23", "O117": "Zr91 2.02, Zr103 2.05", "H123": "N129 1.04", "Hf126": "O119 1.90, O107 2.16, N141 2.07, N153 2.11, N129 2.34, C154 2.81", "N129": "H123 1.04, C130 1.48, C128 1.49, Hf126 2.34"}, "bader_charges_e": {"Zr103": 2.62, "O117": -1.27, "H123": 0.42, "Hf126": 2.5, "N129": -1.17}, "gap_eV": {"r²SCAN+rVV10": 3.4, "HSE06-D3(BJ)": 4.4}, "dipole_e_Å": 0.54}, {"state": "the surface after the step", "is": "a minimum", "bonded_neighbours_Å": {"Zr103": "O82 2.02, O117 2.02, O111 2.07, O114 2.22, O86 2.30, O107 2.36, N141 2.70", "O117": "Zr91 1.99, Zr103 2.02", "Hf126": "O119 1.89, O107 1.96, N153 2.05, N141 2.09"}, "bader_charges_e": {"Zr103": 2.63, "O117": -1.25, "Hf126": 2.42}, "gap_eV": {"r²SCAN+rVV10": 3.91, "HSE06-D3(BJ)": 4.91}, "band_edges_from_the_vacuum_eV": {"r²SCAN+rVV10": {"highest_filled": -5.53, "lowest_empty": -1.63}, "HSE06-D3(BJ)": {"highest_filled": -6.14, "lowest_empty": -1.23}}, "dipole_e_Å": 0.39, "other_bonds_since_the_reactants": "Zr103–N141 formed, and Zr100–N153 parted"}, {"state": "the leaving gas", "is": "a molecule of C₃H₉N", "lengths_Å": {"H123–N129": 1.01}, "bonded_neighbours_Å": {"H123": "N129 1.01", "N129": "H123 1.01, C130 1.45, C128 1.45"}, "bader_charges_e": {"H123": 0.33, "N129": -1.03}, "homo_lumo_gap_eV": {"r²SCAN+rVV10": 5.15, "HSE06-D3(BJ)": 5.6}}]}, "structures": {"about": "Positions in Å of the reacting groups and the atoms that hold them, with the vacuum along +z. The slab is periodic in its plane, so two bonded atoms may be printed a cell apart. The minima and saddles are r²SCAN+rVV10's.", "the path's start": "O82 -0.22 2.77 13.22; O86 -3.04 3.58 13.55; Zr91 1.53 1.77 14.00; Zr103 -1.24 3.64 14.83; O107 -2.14 1.64 15.11; O111 0.19 5.20 14.80; O114 -2.33 5.47 15.08; O117 0.53 2.60 15.73; O119 -4.45 1.53 16.38; H123 1.09 3.18 16.26; Hf126 -2.74 1.52 17.21; C127 -0.05 5.03 18.16; C128 -0.78 3.69 18.19; N129 -1.85 3.53 17.18; C130 -2.98 4.39 17.58; H131 -0.74 5.86 18.36; H132 0.42 5.22 17.20; H133 0.72 5.06 18.94; H134 -0.05 2.88 18.06; H135 -1.21 3.55 19.19; H136 -3.25 4.21 18.63; H137 -3.87 4.19 16.97; H138 -2.76 5.45 17.45; N141 -3.33 1.56 19.20; N153 -1.73 -0.38 17.05; C154 -0.37 -0.08 17.52", "the saddle": "O82 -0.17 2.89 13.11; O86 -3.04 3.57 13.52; Zr91 1.52 1.82 14.09; Zr103 -1.16 3.63 14.62; O107 -2.09 1.72 15.21; O111 0.18 5.25 14.78; O114 -2.34 5.45 15.11; O117 0.43 2.66 15.65; O119 -4.33 1.66 16.47; H123 -0.11 2.60 16.68; Hf126 -2.60 1.42 17.34; C127 1.36 3.52 18.61; C128 0.11 2.69 18.88; N129 -0.89 2.74 17.80; C130 -1.50 4.07 17.73; H131 1.13 4.57 18.47; H132 1.88 3.16 17.71; H133 2.05 3.44 19.46; H134 0.40 1.65 19.04; H135 -0.36 3.03 19.82; H136 -1.79 4.43 18.72; H137 -2.43 4.06 17.14; H138 -0.85 4.82 17.26; N141 -3.47 1.54 19.20; N153 -1.84 -0.54 17.13; C154 -0.44 -0.48 17.56", "the path's end": "O82 -0.17 2.91 13.09; O86 -3.05 3.58 13.50; Zr91 1.48 1.85 14.13; Zr103 -1.12 3.63 14.63; O107 -2.16 1.78 15.26; O111 0.18 5.28 14.81; O114 -2.34 5.43 15.14; O117 0.40 2.67 15.61; O119 -4.44 1.54 16.45; H123 -0.64 3.16 17.07; Hf126 -2.75 1.42 17.31; C127 0.87 4.01 18.87; C128 -0.28 3.02 19.02; N129 -1.26 3.12 17.90; C130 -2.10 4.33 18.04; H131 0.53 5.04 18.90; H132 1.38 3.84 17.92; H133 1.59 3.87 19.67; H134 0.11 2.01 19.03; H135 -0.82 3.18 19.95; H136 -2.63 4.27 18.99; H137 -2.83 4.39 17.23; H138 -1.51 5.25 17.99; N141 -3.55 1.51 19.22; N153 -1.86 -0.48 17.11; C154 -0.47 -0.21 17.54"}, "notes_on_the_results": {"doubts": ["By the surface after the step, Zr100–N153 parted too. The equation doesn't show that, and the energies include it.", "This path's product lies 0.8 eV above the lowest that was found in r²SCAN+rVV10, so the rise to it is this path's alone, and the step's may be far lower."]}, "run_times": ["search for the lowest product with the learned potential PET-MAD and D3(BJ), 2 runs (162 to 175 atoms): 927 to 1,290 s each on 16 vCPUs (AMD EPYC).", "first guesses at the step's saddles with the learned potential PET-MAD and D3(BJ), 2 runs (162 to 175 atoms): 1,137 to 1,554 s each on 16 vCPUs (AMD EPYC).", "relaxations with a learned potential, and not DFT, 2 runs (149 to 162 atoms): 18 to 61 s each on one shared H100.", "checks of the proposed structures with the learned potential PET-MAD and D3(BJ), 3 runs (162 to 175 atoms): 96 to 432 s each on 8 vCPUs (AMD EPYC, Intel Xeon).", "r²SCAN+rVV10 relaxation in our DFT code, with the learned potential PET-MAD choosing the steps, 12 runs (126 to 162 atoms): 37 to 197 s each on 16 vCPUs (AMD EPYC, AMD EPYC 9755, Intel Xeon).", "r²SCAN+rVV10 single point in our DFT code, with a search for lower electronic states, 16 runs (126 to 162 atoms): 74 to 420 s each on 16 vCPUs (AMD EPYC, AMD EPYC 9755, Intel Xeon, Intel Xeon 6975P-C).", "r²SCAN+rVV10 relaxation of a molecule in our DFT code, with the learned potential PET-MAD choosing the steps (49 atoms): 60 s on 16 vCPUs (AMD EPYC).", "r²SCAN+rVV10 single point of a molecule in our DFT code, with a search for lower electronic states (49 atoms): 68 s on 16 vCPUs (AMD EPYC).", "relaxations with the learned potential PET-MAD and D3(BJ), 2 runs (149 to 162 atoms): 267 to 318 s each on 16 vCPUs (AMD EPYC, Intel Xeon).", "search for the step's paths with the learned potential PET-MAD and D3(BJ) (162 atoms): 7,952 s on 16 vCPUs (AMD EPYC).", "searches for saddles and their ends with a learned potential, and not DFT, 3 runs (162 atoms): 36 to 228 s each on one shared H100.", "turning groups about their bonds, with no energies: 3 s on 4 vCPUs (Intel Xeon).", "r²SCAN+rVV10 search for saddles and their ends in our DFT code, with the learned potential PET-MAD choosing the steps (162 atoms): 1,694 s on 16 vCPUs (AMD EPYC).", "r²SCAN+rVV10 relaxation of a molecule in our DFT code, with the learned potential PET-MAD choosing the steps, 2 runs (13 atoms): 38 to 39 s each on 8 vCPUs (Intel Xeon).", "r²SCAN+rVV10 single point of a molecule in our DFT code, with a search for lower electronic states, 2 runs (13 atoms): 32 to 49 s each on 8 vCPUs (AMD EPYC, Intel Xeon).", "rev-vdW-DF2 single point in our DFT code, with a search for lower electronic states, 2 runs (149 to 162 atoms): 127 to 132 s each on 16 vCPUs (AMD EPYC 9755, Intel Xeon 6975P-C).", "RPBE single point in our DFT code, with a search for lower electronic states, 2 runs (149 to 162 atoms): 81 to 90 s each on 16 vCPUs (AMD EPYC 9755, Intel Xeon Platinum 8488C).", "HSE06-D3(BJ) single point in our DFT code, with a search for lower electronic states (149 atoms): 20 s on one H100.", "ωB97M-V single point in our DFT code, with a search for lower electronic states, 2 runs (149 to 162 atoms): 43 to 44 s each on one H100.", "rev-vdW-DF2 single point of a molecule in our DFT code, with a search for lower electronic states (13 atoms): 37 s on 8 vCPUs (Intel Xeon).", "RPBE single point of a molecule in our DFT code, with a search for lower electronic states (13 atoms): 17 s on 8 vCPUs (Intel Xeon).", "HSE06-D3(BJ) single point of a molecule in our DFT code, with a search for lower electronic states (13 atoms): 38 s on 8 vCPUs (Intel Xeon).", "ωB97M-V single point of a molecule in our DFT code, with a search for lower electronic states (13 atoms): 99 s on 8 vCPUs (Intel Xeon).", "HSE06-D3(BJ) single point in our DFT code, with a search for lower electronic states (162 atoms): 868 s on 16 vCPUs (AMD EPYC 9755).", "rev-vdW-DF2 single points on 3 structures in our DFT code, with a search for lower electronic states (162 atoms): 271 s on 16 vCPUs (Intel Xeon).", "RPBE single points on 3 structures in our DFT code, with a search for lower electronic states (162 atoms): 280 s on 16 vCPUs (Intel Xeon).", "HSE06-D3(BJ) single points on 3 structures in our DFT code, with a search for lower electronic states (162 atoms): 1,521 s on 16 vCPUs (AMD EPYC).", "ωB97M-V single points on 3 structures in our DFT code, with a search for lower electronic states (162 atoms): 127 s on one H100.", "r²SCAN+rVV10 force constants by finite differences in our DFT code, 4 runs (149 to 162 atoms): 1,053 to 2,310 s each on 16 vCPUs (AMD EPYC, Intel Xeon).", "r²SCAN+rVV10 force constants by finite differences in our DFT code (13 atoms): 186 s on 8 vCPUs (AMD EPYC)."]}